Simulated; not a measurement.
{"formula": "Pt2Te3", "space_group": "R-3m", "property": "Raman spectrum", "method": {"name": "harmonic modes at Γ, from force constants by displacements in r²SCAN+rVV10", "program": "The DFT code, with our own scripts for the modes and their symmetries", "known_error": "In our tests on 8 metals, half of 23 measured Raman lines were met within 2.1%, but three were 13 to 15% off."}, "notes": ["The lines' areas aren't calculated.", "The k-points can move a metal's low modes far: in our tests a denser mesh raised one by half in one metal, and made a large imaginary one real in another.", "The values leave out spin–orbit coupling."], "caution": "Some of these results are doubtful; see the notes after them.", "structure": {"cell": {"a": 4.012, "c": 51.652}, "sites": [["Pt", "6c", 0, 0, 0.0513], ["Pt", "6c", 0, 0, 0.1526], ["Te", "6c", 0, 0, 0.2551], ["Te", "6c", 0, 0, 0.3584], ["Te", "6c", 0, 0, 0.4625]], "relaxed_in": "r²SCAN+rVV10", "starting_structure": "a measured one from the Crystallography Open Database"}, "values": {"lines_allowed_by_symmetry": 10, "strongest_line_cm-1": null, "strongest_line_percent_of_area": null, "strongest_line_efficiency_1e-9_per_cm_per_sr": null, "total_efficiency_1e-9_per_cm_per_sr": null, "lines": [{"frequency_cm-1": 30, "symmetry": "Eg", "kinetic_energy_and_motion": "Te 54%, Pt 46%"}, {"frequency_cm-1": 40, "symmetry": "A1g", "kinetic_energy_and_motion": "Te 54%, Pt 46%"}, {"frequency_cm-1": 88, "symmetry": "Eg", "kinetic_energy_and_motion": "Te 65%, Pt 35%"}, {"frequency_cm-1": 116, "symmetry": "A1g", "kinetic_energy_and_motion": "Te 54%, Pt 46%"}, {"frequency_cm-1": 118, "symmetry": "Eg", "kinetic_energy_and_motion": "Te 99%"}, {"frequency_cm-1": 157, "symmetry": "A1g", "kinetic_energy_and_motion": "Te 99%"}, {"frequency_cm-1": 166, "symmetry": "A1g", "kinetic_energy_and_motion": "Pt 54%, Te 46%"}, {"frequency_cm-1": 174, "symmetry": "A1g", "kinetic_energy_and_motion": "Pt 53%, Te 47%; stretches Pt–Te"}, {"frequency_cm-1": 177, "symmetry": "Eg", "kinetic_energy_and_motion": "Pt 63%, Te 37%; stretches Pt–Te"}, {"frequency_cm-1": 178, "symmetry": "Eg", "kinetic_energy_and_motion": "Pt 56%, Te 44%; stretches Pt–Te"}], "optical_modes_by_where_symmetry_allows_them": {"Raman": "5A1g + 5Eg", "infrared": "4A2u + 4Eu"}}, "ground_state": {"method": "r²SCAN+rVV10", "program": "dft", "energy_above_hull_meV_per_atom": 0, "magnetic_order": "none"}, "notes_on_the_results": {"notes": ["In r²SCAN+rVV10 the crystal has no gap, so any laser would be in resonance.", "A separate calculation of its harmonic spectrum, by frozen waves, found no imaginary mode at its own wavevectors."]}, "run_times": {"this_property": ["r²SCAN+rVV10 finite-difference Γ-point phonons with their ground state (10 atoms, 400 k-points): 4.8 min on 16 vCPUs (AMD EPYC)."]}}